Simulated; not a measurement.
{"property": "binding energies and charge levels of a defect pair", "host": "zircon, ZrSiO₄", "formula": "ZrSiO4", "space_group": "I4_1/amd", "defect": "a vacancy of O next to an interstitial H", "symbol": "v_O–H_i", "method": "The defects' values and the gaps are calculated by DFT, and not measured. The main ones are the hybrid HSE06's, with PBE0's and r²SCAN's beside them where those were obtained. The program is the DFT code, a plane-wave PAW code, at 420 eV, with one mean-value k-point in each supercell. In every functional the cell is held at r²SCAN's lattice, and the host's sites and the distances between them are r²SCAN's. At each charge r²SCAN relaxed many starts in the small cell (sites, bonds made or broken, spins and random moves), and the best of those in the main cell. HSE06 then relaxed the best few at the charges that might be stable, with further starts where a carrier might settle on one atom. PBE0, whose gap is wider, relaxed HSE06's lowest states again. Charged cells have Kumagai and Oba's correction (Phys. Rev. B 89, 195205), by our own code, with the static permittivity. Band edges are the perfect crystal's in the same functional, a hybrid's from a coarse mesh plus r²SCAN's change to a fine one, and they aren't shifted to the measured gap. As a check of the size, r²SCAN's lowest structures were relaxed again in the large cell. There is no spin–orbit coupling, dispersion term or vibrational energy. Each run's spin is collinear and fixed. Open shells with no net spin were tried only on dangling bonds in a covalent crystal, or where some moments had turned over by themselves. Holes on separate anions were mostly tried only with parallel spins, so their net spin is undecided.", "known_error": "Against 60 measured levels of pairs, most of them in Si and none a deep one in an oxide, this method's HSE06 missed by 0.09 eV on average and by at most 0.42, so close levels or spins may be in the wrong order, and 14 of the 60 came out metastable or at or beyond a band's edge. Against 18 measured binding energies HSE06 missed by 0.21 eV on average and by at most 0.74, nearly always binding too strongly. Other functionals' values weren't checked against measurements. Levels in wide-gap oxides and nitrides are probably less sure, since they move with the share of exact exchange. The large cell moved about 95% of r²SCAN's levels and bindings by 0.09 eV or less, though it tends to move a layered host's further. Searching 61 defects again, with three times the random moves, found a lower state in HSE06 for 5 of them, by 0.2 to 0.5 eV, and at 7 of 183 stable charges.", "definitions": "The two parts are nearest neighbours of their kinds of site, and an interstitial lies beside its partner or on an atom beside it. A binding energy is the separate parts' energy less the pair's, so it's positive where they attract. At a fixed charge the parts share it in the cheapest way that their counted states allow, which may leave a hole (h⁺) or an electron (e⁻) to the crystal. At a given Fermi level each has its own stable charge, and electrons come and go at that level. A neutral defect is the lowest of its neutral state and its charged ones with their carriers given to the crystal, at the band's edge or self-trapped. Each charge has the lowest sites, shape and spin that were found for it, so a level may join states on unlike sites. Levels are thermodynamic. Stable charges, structures and unlabelled values are HSE06's. A level at or just beyond an edge is of a localised state, and may lie inside the real gap, above all where HSE06's is too narrow. Another functional's values are for the same charges, from its own valence band, and may lie outside its own gap. They're left out where no such state was obtained in it, or its lowest isn't counted. A state isn't counted if a carrier has over 30% of its weight spread on the far half of the atoms, so shallow, hydrogen-like levels are missing, and such a donor or acceptor shows as charged across the gap. Nor is one in which the host breaks down at an extreme charge, by joining its anions with more holes than the parts bring or by further atoms leaving their sites, though most that have a milder charge's shape do count, as do most pairs with v_O at +2. Such states weren't searched in full. A state's energy is its cell's less the perfect cell's, with its electrons exchanged at the valence band's top and no reservoir for its atoms. Its nearest atoms are in Å from its middle. An atom's moment is the spin in its share of the cell, which can be a neighbour's dangling bond's. A small v is a vacancy.", "notes_with_values_in_HSE06_unless_they_name_another_method": ["Some of these results are doubtful; see the notes after them."], "band_gap_eV": {"HSE06": 6.45, "PBE0": 7.23, "r2SCAN": 5.24}, "binding_energies": {"at_fixed_charge": [{"reaction": "v_O(+2) + H_i(+1) → v_O–H_i(+3)", "binding_eV": {"HSE06": -0.13, "PBE0": -0.13, "r2SCAN": -0.12, "r2SCAN_in_the_large_cell": -0.13}}, {"reaction": "v_O(0) + H_i(+1) → v_O–H_i(+1)", "binding_eV": {"HSE06": 2.01, "PBE0": 2.01, "r2SCAN": 2.08, "r2SCAN_in_the_large_cell": 2.08}}, {"reaction": "v_O(0) + H_i(-1) → v_O–H_i(-1)", "binding_eV": {"HSE06": 0.64, "PBE0": 0.64, "r2SCAN": 0.66, "r2SCAN_in_the_large_cell": 0.67}}, {"reaction": "v_O(-1) + H_i(-1) → v_O–H_i(-2)", "binding_eV": {"HSE06": 0.96, "PBE0": 0.96, "r2SCAN": 0.96, "r2SCAN_in_the_large_cell": 0.96}}, {"reaction": "v_O(-2) + H_i(-1) → v_O–H_i(-3)", "binding_eV": {"HSE06": 0.76, "PBE0": 0.76, "r2SCAN": 0.72, "r2SCAN_in_the_large_cell": 0.71}}], "by_fermi_level_in_HSE06": [{"fermi_level": "the valence band's top", "reaction": "v_O(+2) + H_i(+1) → v_O–H_i(+3)", "binding_eV": {"HSE06": -0.13}}, {"fermi_level": "mid-gap", "reaction": "v_O(+2) + H_i(+1) + 2 e⁻ → v_O–H_i(+1)", "binding_eV": {"HSE06": 1.72}}, {"fermi_level": "the host's own trapped electron's", "reaction": "v_O(-2) + H_i(-1) → v_O–H_i(-3)", "binding_eV": {"HSE06": 0.76}}], "between_neutral_defects_in_HSE06": {"binding_eV": {"HSE06": 2.33}, "with_their_carriers_in_the_crystal": []}}, "stable_charges_in_HSE06": [3, 1, -1, -2, -3], "charge_transition_levels": [{"transition": "(+3/+1)", "above_valence_band_eV": {"HSE06": 2.3, "PBE0": 2.68, "r2SCAN": 1.35, "r2SCAN_in_the_large_cell": 1.35}, "below_conduction_band_in_HSE06_eV": 4.15}, {"transition": "(+1/-1)", "above_valence_band_eV": {"HSE06": 5.41, "PBE0": 5.8, "r2SCAN": 4.56, "r2SCAN_in_the_large_cell": 4.55}, "below_conduction_band_in_HSE06_eV": 1.05}, {"transition": "(-1/-2)", "above_valence_band_eV": {"HSE06": 5.56, "PBE0": 5.96, "r2SCAN": 4.74, "r2SCAN_in_the_large_cell": 4.76}, "below_conduction_band_in_HSE06_eV": 0.89}, {"transition": "(-2/-3)", "above_valence_band_eV": {"HSE06": 6.16, "PBE0": 6.56, "r2SCAN": 5.33, "r2SCAN_in_the_large_cell": 5.34}, "below_conduction_band_in_HSE06_eV": 0.3}], "levels_of_metastable_charges_between": [{"transition": "(+3/+2)", "above_valence_band_eV": {"HSE06": 4.04, "r2SCAN": 2.9}, "below_conduction_band_in_HSE06_eV": 2.41}, {"transition": "(+2/+1)", "above_valence_band_eV": {"HSE06": 0.56, "r2SCAN": -0.2}, "below_conduction_band_in_HSE06_eV": 5.89}, {"transition": "(+1/0)", "above_valence_band_eV": {"HSE06": 5.48, "r2SCAN": 4.64}, "below_conduction_band_in_HSE06_eV": 0.97}, {"transition": "(0/-1)", "above_valence_band_eV": {"HSE06": 5.33, "r2SCAN": 4.48}, "below_conduction_band_in_HSE06_eV": 1.12}], "parts_alone": {"v_O": {"stable_charges_in_HSE06": [2, 0, -1, -2], "charge_transition_levels": [{"transition": "(+2/0)", "above_valence_band_eV": {"HSE06": 3.37, "PBE0": 3.76, "r2SCAN": 2.46, "r2SCAN_in_the_large_cell": 2.46}, "below_conduction_band_in_HSE06_eV": 3.08}, {"transition": "(0/-1)", "above_valence_band_eV": {"HSE06": 5.88, "PBE0": 6.28, "r2SCAN": 5.04, "r2SCAN_in_the_large_cell": 5.05}, "below_conduction_band_in_HSE06_eV": 0.57}, {"transition": "(-1/-2)", "above_valence_band_eV": {"HSE06": 5.96, "PBE0": 6.36, "r2SCAN": 5.09, "r2SCAN_in_the_large_cell": 5.09}, "below_conduction_band_in_HSE06_eV": 0.49}], "levels_of_metastable_charges_between": [{"transition": "(+2/+1)", "above_valence_band_eV": {"HSE06": 3.71, "PBE0": 4.09, "r2SCAN": 2.68, "r2SCAN_in_the_large_cell": 2.69}, "below_conduction_band_in_HSE06_eV": 2.74}, {"transition": "(+1/0)", "above_valence_band_eV": {"HSE06": 3.03, "PBE0": 3.42, "r2SCAN": 2.23, "r2SCAN_in_the_large_cell": 2.23}, "below_conduction_band_in_HSE06_eV": 3.42}]}, "H_i": {"stable_charges_in_HSE06": [1, -1], "charge_transition_levels": [{"transition": "(+1/-1)", "above_valence_band_eV": {"HSE06": 4.72, "PBE0": 5.12, "r2SCAN": 3.85, "r2SCAN_in_the_large_cell": 3.85}, "below_conduction_band_in_HSE06_eV": 1.73}], "levels_of_metastable_charges_between": [{"transition": "(+1/0)", "above_valence_band_eV": {"HSE06": 5.81, "r2SCAN": 5.03}, "below_conduction_band_in_HSE06_eV": 0.64}, {"transition": "(0/-1)", "above_valence_band_eV": {"HSE06": 3.63, "r2SCAN": 2.67}, "below_conduction_band_in_HSE06_eV": 2.82}]}}, "states": [{"method": "HSE06", "charge": 3, "stable_for_fermi_levels_eV": [0.0, 2.3], "net_spin_μB": 0, "structure": "One H lies between the sites, with 1 O at 0.99 Å. A 3-fold site of O is empty, 2.07 Å from the H. Of the host's other atoms, these have drawn together: O–Si from 3.31 to 1.69 Å. Of the host's other atoms, these have drawn apart: O–Zr from 2.28 to 3.29 Å.", "energy_eV": {"HSE06": 545.351}, "of_which_Kumagai_Oba_correction_eV": 0.983, "nearest_atoms": ["H -0.60 -0.01 0.85", "O -0.62 0.93 1.13", "O -0.56 -1.82 0.62", "Si 0.67 1.93 0.70", "Zr 0.62 -2.28 -1.27", "O 0.59 -0.85 -3.03", "O -2.75 0.02 -0.18", "O 0.60 2.44 -0.80", "Zr 0.60 1.34 -2.88", "O 0.64 -0.91 2.85", "Si 0.63 -2.09 1.73", "O -2.71 -0.84 2.14", "O 1.85 1.05 1.29", "Zr -2.85 1.25 1.73", "O 2.61 1.17 -2.30", "O -1.42 1.19 -2.28", "O 1.81 -2.09 0.61", "O 0.46 2.97 2.03"], "next_state_found": {"method": "HSE06", "higher_by_eV": {"HSE06": 0.19}, "net_spin_μB": 0, "structure": "One H lies between the sites, with 1 O at 1.03 Å. A 3-fold site of O is empty, 2.18 Å from the H. Of the host's other atoms, these have drawn together: Si–O from 3.31 to 1.73 Å. Of the host's other atoms, these have drawn apart: O–Zr from 2.28 to 3.25 Å."}}, {"method": "HSE06", "charge": 2, "stable_for_fermi_levels_eV": null, "net_spin_μB": 1, "structure": "One H lies between the sites, with 1 O at 0.99 Å. A 3-fold site of O is empty, 2.02 Å from the H. Of the host's other atoms, these have drawn together: O–Si from 3.31 to 1.71 Å. Of the host's other atoms, these have drawn apart: O–Zr from 2.28 to 3.31 Å. Its largest moments, in μB, are 0.31 on Zr and 0.30 on Zr.", "energy_eV": {"HSE06": 549.394}, "of_which_Kumagai_Oba_correction_eV": 0.406}, {"method": "HSE06", "charge": 1, "stable_for_fermi_levels_eV": [2.3, 5.41], "net_spin_μB": 0, "structure": "One H lies on a 3-fold site of O, with 1 Si at 1.52 Å.", "energy_eV": {"HSE06": 549.957}, "of_which_Kumagai_Oba_correction_eV": 0.094, "nearest_atoms": ["H 0.00 0.01 0.12", "Si 0.00 1.26 0.99", "Zr 0.00 -2.26 -0.53", "O 0.00 2.36 -0.17", "O 0.00 -0.87 -2.35", "Zr 0.00 1.29 -2.15", "O 1.22 1.22 2.03", "O -1.22 1.22 2.03", "O -1.20 -2.08 1.35", "O 1.20 -2.08 1.35", "O 2.05 1.17 -1.60", "O -2.05 1.17 -1.60"]}, {"method": "HSE06", "charge": 0, "stable_for_fermi_levels_eV": null, "net_spin_μB": 1, "structure": "One H lies between the sites, with 1 Si at 1.48 Å. A 3-fold site of O is empty, 0.48 Å from the H. Its largest moments, in μB, are 0.47 on Zr, 0.14 on H and 0.13 on Zr.", "energy_eV": {"HSE06": 555.441}, "of_which_Kumagai_Oba_correction_eV": 0}, {"method": "HSE06", "charge": -1, "stable_for_fermi_levels_eV": [5.41, 5.56], "net_spin_μB": 0, "structure": "One H lies between the sites, with 2 Zr at 1.92 to 2.05 Å, 2 O at 2.18 to 2.20 Å and 1 Si at 2.21 Å. A 3-fold site of O is empty, 1.11 Å from the H. Of the host's other atoms, these have drawn together: Zr–Si from 3.63 to 3.05 Å.", "energy_eV": {"HSE06": 560.768}, "of_which_Kumagai_Oba_correction_eV": 0.147, "nearest_atoms": ["H -0.07 -0.46 0.30", "Si 0.98 0.58 -1.34", "Zr -1.74 0.44 0.04", "Zr 1.25 0.40 1.63", "O 1.42 -1.73 1.28", "O -0.80 0.59 2.08", "O 2.29 0.46 -0.28", "O -2.09 -1.66 0.53", "O 1.18 -0.71 -2.43", "O 0.07 -2.84 -0.91", "O -1.93 -0.75 -1.81", "Si 1.31 -2.88 0.14", "O 1.25 2.55 1.21", "O 1.34 1.71 -2.52", "O -2.08 1.71 -1.85"], "next_state_found": {"method": "HSE06", "higher_by_eV": {"HSE06": 0.2}, "net_spin_μB": 0, "structure": "One H lies between the sites, with 1 Si at 1.64 Å and 1 Zr at 1.87 Å. A 3-fold site of O is empty, 1.34 Å from the H. Of the host's other atoms, these have drawn together: Zr–Si from 3.63 to 3.03 Å."}}, {"method": "HSE06", "charge": -2, "stable_for_fermi_levels_eV": [5.56, 6.16], "net_spin_μB": 1, "structure": "One H lies between the sites, with 2 Zr at 1.87 to 2.02 Å, 1 Si at 2.01 Å and 1 O at 2.12 Å. A 3-fold site of O is empty, 1.07 Å from the H. Of the host's other atoms, these have drawn together: Zr–Si from 3.63 to 2.75 Å. Its largest moments, in μB, are 0.40 on Zr, 0.19 on Zr and 0.12 on H.", "energy_eV": {"HSE06": 566.325}, "of_which_Kumagai_Oba_correction_eV": 0.536, "nearest_atoms": ["H 0.03 -0.48 0.24", "Si 0.86 0.56 -1.27", "Zr -1.56 0.48 0.03", "Zr 1.13 0.44 1.66", "O 1.34 -1.72 1.35", "O 2.22 0.48 -0.25", "O -0.92 0.51 2.16", "O -2.10 -1.63 0.57", "O -0.01 -2.84 -0.87", "Si 1.22 -2.87 0.20", "O 1.12 -0.71 -2.40", "O 1.22 1.71 -2.46", "O -2.09 -0.78 -1.82", "O 1.20 2.61 1.30", "O -2.14 1.73 -1.82"], "next_state_found": {"method": "HSE06", "higher_by_eV": {"HSE06": 0.34}, "net_spin_μB": 1, "structure": "One H lies between the sites, with 1 Si at 1.58 Å and 1 Zr at 1.87 Å. A 3-fold site of O is empty, 1.42 Å from the H. Of the host's other atoms, these have drawn together: Si–Zr from 3.63 to 2.84 Å. Its largest moments, in μB, are 0.53 on Zr and 0.11 on H."}}, {"method": "HSE06", "charge": -3, "stable_for_fermi_levels_eV": [6.16, 6.45], "net_spin_μB": 0, "structure": "One H lies between the sites, with 1 Si at 1.77 Å and 1 Zr at 1.88 Å. A 3-fold site of O is empty, 1.08 Å from the H. Of the host's other atoms, these have drawn together: Zr–Zr from 3.63 to 3.04 Å and Zr–Si from 3.63 to 2.57 Å.", "energy_eV": {"HSE06": 572.481}, "of_which_Kumagai_Oba_correction_eV": 1.165, "nearest_atoms": ["H 0.07 -0.52 0.12", "Si 0.76 0.58 -1.09", "Zr -1.50 0.52 0.13", "O 1.28 -1.68 1.48", "Zr 1.08 0.52 1.75", "O 2.23 0.49 -0.15", "O -0.05 -2.83 -0.75", "O -2.11 -1.60 0.69", "O -0.96 0.51 2.27", "Si 1.17 -2.81 0.33", "O 1.11 -0.67 -2.29", "O 1.17 1.75 -2.32", "O -2.19 -0.76 -1.72", "O -2.20 1.79 -1.70", "O 1.21 2.69 1.46"], "next_state_found": {"method": "HSE06", "higher_by_eV": {"HSE06": 0.62}, "net_spin_μB": 0, "structure": "One H lies between the sites, with 1 Si at 1.55 Å and 1 Zr at 1.85 Å. A 3-fold site of O is empty, 1.46 Å from the H. Of the host's other atoms, these have drawn together: Si–Zr from 3.63 to 2.70 Å."}}], "search": {"charges_tried": [-5, -4, -3, -2, -1, 0, 1, 2, 3], "r2SCAN_relaxations_in_the_small_cell": 574, "r2SCAN_relaxations_in_the_main_cell": 54, "HSE06_relaxations": 18}, "host_crystal": {"lattice": "relaxed in r²SCAN", "primitive_cell_Å": ["3.3118 3.3118 2.9941", "-3.3118 -3.3118 2.9941", "3.3118 -3.3118 -2.9941"], "atoms_Å": ["Zr 0.0000 -1.6559 0.7485", "Zr 3.3118 -1.6559 2.2456", "Si 3.3118 -1.6559 -0.7485", "Si 0.0000 -1.6559 3.7426", "O 3.3118 -2.8747 -1.8211", "O 0.0000 -0.4371 4.8152", "O 1.2188 -1.6559 2.6700", "O 2.0930 -1.6559 0.3241", "O 0.0000 -3.7489 1.1729", "O 3.3118 0.4371 1.8211", "O -1.2188 -1.6559 2.6700", "O 4.5306 -1.6559 0.3241"], "static_permittivity_in_r2SCAN_xx_yy_zz": [12.6, 12.6, 11.9], "supercells": {"small": {"atoms": 96, "nearest_image_Å": 11.1}, "main": {"atoms": 180, "nearest_image_Å": 13.8, "matrix": [[-3, -2, -2], [2, 0, -1], [0, -1, 2]], "k_point": [0.23, -0.23, -0.25]}, "large": {"atoms": 360, "nearest_image_Å": 16}}}, "notes_on_the_results": {"notes_with_values_in_HSE06_unless_they_name_another_method": ["v_O–H_i(+1) is simply that atom on the vacancy's site.", "v_O(-2) has another spin within 0.1 eV, so its spin is undecided.", "As the cell gives it, v_O would also take the charge -3 within 0.3 eV of the conduction band. That isn't counted, as those electrons may be the host's own, and so may those of any level as near to that band.", "In HSE06 the host traps an electron by itself, 0.09 eV from the band's edge, so a further one that a defect holds no more than 0.05 eV deeper isn't counted."]}, "run_times": ["search of many r²SCAN relaxations, four at a time, in the small cell, 14 runs (95 to 97 atoms): 1,085 to 2,867 s each on 16 vCPUs (AMD EPYC).", "r²SCAN relaxation, in the main cell, 55 runs: 53 to 424 s each on 8 vCPUs (AMD EPYC, Intel Xeon).", "HSE06 band edges, in the primitive cell (12 atoms): 13 s on 32 vCPUs (AMD EPYC).", "r²SCAN band edges, in the primitive cell, 2 runs (12 atoms): 6 to 14 s each on 32 vCPUs (AMD EPYC).", "HSE06 relaxation, in the main cell, 19 runs: 6 to 22 s each on one H100.", "r²SCAN relaxation, in the large cell, 6 runs: 5 to 11 s each on one H100.", "PBE0 relaxation, in the main cell, 6 runs: 6 to 8 s each on one H100.", "PBE0 band edges, in the primitive cell (12 atoms): 22 s on 32 vCPUs (AMD EPYC)."]}